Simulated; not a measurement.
{"formula": "Rb2PtSe2", "space_group": "Immm", "property": "orbital make-up of the electronic states", "method": {"name": "r²SCAN+rVV10, with Löwdin's projections of the states", "program": "our DFT code", "known_error": "In our tests on 61 crystals, our DFT code and VASP agreed within 0.05 eV on a centre and 1 point on a share nine times in ten, but another choice of orbitals often changes a share by 10 to 60% of itself, and typically moves a centre by 0.1 eV, or by 0.3 for an early metal's d and 0.7 for a metal's p."}, "notes": ["Our DFT code projects the states on free atoms' orbitals, made orthogonal by Löwdin's method, and our own script averages over energy, so counts and shares are approximate.", "A shell's centre is the mean energy of the middle 80% of its filled states, over all its element's atoms, and its marks are the means around their 10% and 90% points. Its count includes its share of the bonds, so a formally empty shell has one too.", "Energies are from the valence-band top, and states are counted down to −12 eV, or −17 for Rb 4p and Se 4p. A shell may have gaps between its marks, so its centre is a mean and needn't be a level. Weight in a distant band can pull a mark far out, and the centre too.", "The shares of the highest filled and the lowest empty state are means over any states that are degenerate with them. Those within 0.3 eV can differ, since a flatter band nearby can outweigh that state.", "The rest of the states lies in shells that aren't named, such as most elements' outer s, or in no orbital, as between the atoms. Most metals' empty p shells aren't projected on, so their neighbours' counts and shares take in part of that weight.", "These states are calculated without spin–orbit coupling, which would split Pt 5d, Rb 4p and Se 4p.", "The remaining notes are on the crystal's structure and ground state.", "The gap in r²SCAN+rVV10 is typically 20 to 30% too narrow, by our tests."], "caution": "The crystal's structure or ground state is in some doubt; see the notes after the results.", "structure": {"cell": {"a": 3.78, "b": 7.55, "c": 10.059}, "sites": [["Rb", "4i", 0, 0, 0.3031], ["Pt", "2b", 0, 0.5, 0.5], ["Se", "4g", 0, 0.215, 0]], "relaxed_in": "r²SCAN+rVV10", "starting_structure": "a calculated one from the Materials Project"}, "values": {"filled_shells": {"Rb 4p": {"electrons_per_atom": 6.0, "centre_eV": -11.46, "lower_mark_eV": -11.8, "upper_mark_eV": -11.3}, "Pt 5d": {"electrons_per_atom": 8.8, "centre_eV": -2.54, "lower_mark_eV": -4.7, "upper_mark_eV": -0.8}, "Se 4p": {"electrons_per_atom": 4.8, "centre_eV": -2.66, "lower_mark_eV": -5.1, "upper_mark_eV": -0.7}}, "shares_within_0.3_eV_of_the_valence_band_top_percent": {"Se 4p": 53, "Pt 5d": 42, "the rest": 5}, "shares_within_0.3_eV_of_the_conduction_band_bottom_percent": {"Se 4p": 42, "Pt 5d": 36, "the rest": 22}, "shares_of_the_highest_filled_state_percent": {"Se 4p": 56, "Pt 5d": 42, "the rest": 3}, "shares_of_the_lowest_empty_state_percent": {"Se 4p": 38, "Pt 5d": 37, "the rest": 26}}, "ground_state": {"method": "r²SCAN+rVV10", "program": "our DFT code", "energy_above_hull_meV_per_atom": 0, "magnetic_order": "none"}, "notes_on_the_results": {"notes": ["The highest energy at which Rb 4p holds most of the states is −11.15 eV, and the next band begins 5.35 eV above that.", "The remaining notes are on the crystal's structure and ground state.", "Learned potentials relaxed some other structures of this formula and put them higher, and DFT didn't calculate them, so one may still be lower."]}, "run_times": {"this_property": ["Our DFT code, r²SCAN+rVV10 single point with density of states (5 atoms, 8×8×8 k-mesh, 16×16×16 k-mesh for the density of states): 19 s on 16 vCPUs (AMD EPYC)."]}}